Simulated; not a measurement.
{"formula": "TlMnCl3", "space_group": "Pnma", "property": "orbital make-up of the electronic states", "method": {"name": "r²SCAN+U (U = 1.7 eV on Mn), with Löwdin's projections of the states", "program": "our DFT code", "known_error": "In our tests on eleven compounds of Cr to Ni, VASP's U, which acts on other orbitals than our DFT code's, gave the d states 1 to 9 points more of the valence edge, in one made the lowest empty state another band's, and moved the d states' centre up by up to 0.4 eV and the anion's p down by up to 0.6 in the five where those were compared, while another choice of orbitals often changes a share by 10 to 60% of itself."}, "notes": ["Our DFT code projects the states on free atoms' orbitals, made orthogonal by Löwdin's method, and our own script averages over energy, so counts and shares are approximate.", "A shell's centre is the mean energy of the middle 80% of its filled states, over all its element's atoms, and its marks are the means around their 10% and 90% points. Its count includes its share of the bonds, so a formally empty shell has one too.", "Energies are from the valence-band top, and states are counted down to −12 eV, or −17 for Tl 6s, Tl 6p and Cl 3p. A shell may have gaps between its marks, so its centre is a mean and needn't be a level. Weight in a distant band can pull a mark far out, and the centre too.", "The U lowers the filled states of the shell that it acts on and raises the empty ones, so these figures depend on its size.", "The shares of the highest filled and the lowest empty state are means over any states that are degenerate with them. Those within 0.3 eV can differ, since a flatter band nearby can outweigh that state.", "The rest of the states lies in shells that aren't named, such as most elements' outer s, or in no orbital, as between the atoms. Most metals' empty p shells aren't projected on, so their neighbours' counts and shares take in part of that weight.", "These states are calculated without spin–orbit coupling, which would split Tl 6p.", "The remaining notes are on the crystal's structure and ground state.", "In our tests on five chlorides and bromides, the gap in r²SCAN with a U was up to 1.5 eV too narrow.", "With spin–orbit coupling a gap in r²SCAN+U is usually too narrow, so it needn't be nearer the real one than the gap without.", "r²SCAN+U can choose the wrong magnetic order, or give one to a crystal that really has none."], "caution": "The crystal's structure or ground state is in some doubt; see the notes after the results.", "values": {"filled_shells": {"Tl 6s": {"electrons_per_atom": 2.0, "centre_eV": -2.78, "lower_mark_eV": -4.2, "upper_mark_eV": -0.4}, "Tl 6p": {"electrons_per_atom": 0.7, "centre_eV": null, "lower_mark_eV": null, "upper_mark_eV": -1.2}, "Mn 3d": {"electrons_per_atom": 5.2, "centre_eV": -2.47, "lower_mark_eV": -3.9, "upper_mark_eV": -0.4}, "Cl 3p": {"electrons_per_atom": 5.6, "centre_eV": -1.85, "lower_mark_eV": -3.9, "upper_mark_eV": -0.5}}, "shares_within_0.3_eV_of_the_valence_band_top_percent": {"Cl 3p": 63, "Mn 3d": 28, "Tl 6s": 7, "the rest": 2}, "shares_within_0.3_eV_of_the_conduction_band_bottom_percent": {"Mn 3d": 64, "Tl 6p": 20, "Cl 3p": 2, "the rest": 14}, "shares_of_the_highest_filled_state_percent": {"Cl 3p": 67, "Mn 3d": 26, "Tl 6s": 5, "the rest": 1}, "shares_of_the_lowest_empty_state_percent": {"Mn 3d": 44, "Tl 6p": 28, "Cl 3p": 1, "the rest": 26}}, "structure": {"cell": {"a": 7.092, "b": 10.077, "c": 7.074}, "sites": [["Tl", "4c", 0.0303, 0.25, 0.5052], ["Mn", "4a", 0, 0, 0], ["Cl", "4c", 0.4976, 0.25, 0.4552], ["Cl", "8d", 0.2189, 0.5226, 0.2812]], "relaxed_in": "r²SCAN+U (U = 1.7 eV on Mn)", "starting_structure": "a calculated one from the Materials Project"}, "ground_state": {"method": "r²SCAN+U", "program": "our DFT code", "energy_above_hull_meV_per_atom": 9, "magnetic_order": "antiferromagnetic"}, "notes_on_the_results": {"notes": ["Part of Tl 6p lies far down, among the s bands, which pull its lower mark down to −14.3 eV, and can pull its centre too, which comes out at −4.70 eV, so neither is given as a value.", "The remaining notes are on the crystal's structure and ground state.", "The crystal lies 9 meV per atom above another structure of this formula, one from the Materials Project in space group Pnma too but with its atoms arranged differently."]}, "run_times": {"this_property": ["Our DFT code, r²SCAN+U single point with density of states (20 atoms, 48 k-points, 384-point k-mesh for the density of states, spin-polarised): 2.7 min on 16 vCPUs (Intel Xeon)."]}}